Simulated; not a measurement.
{"material": "amorphous SiO₂/largely crystalline HfO₂ with an oxide layer of 75% Sr and 25% La", "family": "dipole layers between amorphous silica and largely crystalline hafnia", "design": {"dopant": "La", "codopant": "Sr", "share": 75}, "added_cations_1e14_per_cm2": {"La": 1.81, "Sr": 5.44}, "method": "Learned potentials made this structure. NEP89 quenched the two films, and PET-MAD relaxed them, and then, with every mass set to 25 u, melted the middle of the stack at 5000 K, held it at 3200 K for 4.5 ps, cooled it to 1400 K in 9 ps and then to 100 K, and relaxed it. r²SCAN at 500 eV (PAW, Γ point, dipole correction) then relaxed it for up to 12 steps, towards 0.12 eV/Å. Atoms tagged 0 stayed where the potentials put them, and those tagged 2 moved as one body. The undoped stacks' and crystalline oxides' values were calculated beforehand in the DFT code, with the same PAW files. A threshold shift is the vacuum step of a blank, which is the same stack with a layer of HfO₂, less this stack's.", "check_against_measurements": "This method missed its check: for six elements, differences between mean shifts were 0.32 V off, where 0.25 was allowed and predicting no change gives 0.44. That supports a large change's direction, and not its size. The other quantities are unchecked. Measured with Sr alone, in other stacks: the most negative of five caps of unknown dose (Kirsch et al., Applied Physics Letters, 2008), whose shifts were 0.25 to 0.6 V in size (Sivasubramani et al., VLSI Symposium 2007).", "limits": "There is no silicon channel, gate metal or fixed charge, and the layer was put at the interface by hand. The potentials have no explicit long-range electrostatics. PET-MAD's energies favour large dipoles more than r²SCAN's do, so it probably exaggerates differences between layers. The slab's free faces can set its gap. The melt's height is fixed by an assumed volume for each oxide, which the added thickness mostly repeats.", "note": "This is one small glass. Its step scatters from glass to glass by 0.6 to 1.2 V, depending on the layer, so only the mean of many is a prediction. A state's shares are as the DFT code divides it among the atoms, and another division would give other shares.", "zero_of_the_shifts": "The blank only adds HfO₂ to HfO₂, which should shift nothing, yet its vacuum step lies 0.26 ± 0.05 V from that of the stack with no layer, for an unknown cause. So the zero of these shifts is unsure by about that much, and those from the blank were mostly more negative than the measured ones.", "threshold_shift_of_all_cells_V": {"mean": -1.017, "standard_error": 0.077, "cells": 128, "mean_from_the_stack_with_no_layer": -0.752}, "r2SCAN": {"vacuum_step_hafnia_less_silica_eV": 0.034, "slab_gap_eV": 3.924, "highest_filled_state_shares": {"Si": 0.0, "O": 0.95, "Hf": 0.05, "Sr": 0.0, "La": 0.0}, "lowest_empty_state_shares": {"Si": 0.08, "O": 0.56, "Hf": 0.02, "Sr": 0.16, "La": 0.18}, "threshold_shift_V": -2.117, "largest_force_left_eV_per_angstrom": 0.393, "dopants": {"La": {"effective_coordination_number": 3.91, "oxygen_bond_angstrom": 2.33, "share_of_its_oxygens_on_Si": 0.5, "share_of_its_oxygens_on_Hf": 0.62}, "Sr": {"effective_coordination_number": 5.27, "oxygen_bond_angstrom": 2.537, "share_of_its_oxygens_on_Si": 0.67, "share_of_its_oxygens_on_Hf": 0.37}}, "Si_O_Si_bridges": 44, "oxygens_on_one_Si": 10, "O_O_bonds": 0}, "structure_from_the_learned_potentials": {"cell_angstrom": [10.5, 10.5, 29.0], "elements": "Si Si Si O O Si O Si O O O O O Si O Si O Si O O O Si O O Si O O O O O Si Si Si O Si Si O Si O O O O Si O Si O O O O O Si Si O O O Si Si O O O Si O O Si O O O O O O O O Hf O O O Hf O O O O O O O O O O O Hf Hf O O O O Hf O Hf Hf Hf Hf Hf O O O O Hf O Hf O Hf Hf O O O O Hf O O Hf O Hf Hf Hf O O Hf Hf O Hf Hf O O O O Hf O O O O O O O O O O O Sr La Sr La O O O O Sr Sr O Sr Sr O O", "tags": "10000010011110101010001000001111110011000001101000111111111011110110100012221221221222211111122111212121121212221121112221122111221221211122122111111111111111111", "positions_angstrom": [[3.175, 5.528, 11.61], [4.351, 6.326, 8.809], [2.448, 8.462, 7.961], [2.838, 4.144, 6.12], [7.627, 9.33, 5.263], [5.653, 1.527, 7.71], [5.094, 0.81, 9.031], [7.677, 0.293, 5.957], [6.146, 0.677, 6.391], [8.905, 0.78, 16.25], [4.41, 4.659, 12.419], [4.259, 6.379, 10.46], [6.872, 5.841, 12.679], [7.079, 5.138, 6.063], [6.111, 10.273, 12.121], [1.261, 4.443, 6.37], [2.458, 4.942, 10.185], [0.442, 7.311, 6.311], [4.232, 9.651, 10.912], [1.574, 8.473, 6.577], [0.241, 3.421, 5.569], [9.214, 2.897, 5.886], [5.974, 4.144, 14.549], [8.537, 1.519, 5.226], [8.112, 7.9, 5.893], [5.745, 7.101, 8.651], [7.882, 7.853, 7.514], [10.353, 6.924, 7.762], [0.234, 3.715, 10.595], [2.687, 1.078, 10.24], [0.037, 7.577, 9.247], [9.557, 10.22, 10.527], [5.588, 5.234, 13.405], [0.164, 6.172, 10.064], [7.291, 6.694, 8.503], [4.309, 4.074, 6.799], [4.578, 8.877, 13.5], [4.434, 10.29, 12.57], [3.362, 9.729, 8.308], [4.557, 2.524, 7.111], [8.149, 4.062, 5.501], [8.451, 0.153, 7.375], [8.473, 1.536, 8.243], [9.552, 8.767, 9.767], [3.809, 0.052, 9.641], [7.405, 5.312, 7.655], [1.47, 8.336, 9.245], [3.285, 7.091, 7.875], [7.002, 2.208, 8.313], [9.685, 7.836, 5.458], [3.681, 7.542, 13.87], [7.468, 0.539, 12.562], [7.869, 6.509, 9.958], [1.92, 4.707, 12.568], [8.74, 4.899, 16.219], [8.727, 9.913, 15.305], [1.822, 0.796, 11.615], [9.097, 1.031, 9.65], [1.45, 2.173, 12.407], [4.376, 4.826, 8.234], [0.741, 3.645, 12.215], [7.645, 2.104, 12.385], [9.936, 3.85, 13.102], [0.971, 4.804, 9.592], [0.984, 4.418, 7.99], [4.699, 1.049, 13.619], [2.732, 7.86, 15.116], [9.368, 2.627, 7.483], [8.5, 10.055, 11.725], [7.318, 6.586, 5.328], [1.026, 5.926, 5.733], [5.529, 4.662, 5.873], [1.234, 9.881, 19.644], [3.679, 6.396, 21.951], [6.167, 1.15, 23.71], [3.68, 9.896, 21.953], [6.438, 2.914, 19.564], [6.209, 6.396, 21.753], [0.962, 6.392, 21.774], [5.056, 4.704, 20.007], [6.166, 4.647, 23.708], [3.367, 1.142, 23.771], [5.052, 1.119, 20.016], [8.606, 8.144, 23.774], [0.921, 4.643, 23.731], [6.166, 8.152, 23.703], [8.936, 2.889, 21.959], [7.575, 8.127, 19.981], [6.472, 9.922, 19.647], [3.811, 8.12, 18.526], [3.688, 1.105, 16.229], [2.654, 9.77, 18.039], [5.243, 6.499, 17.924], [6.208, 9.903, 21.75], [2.218, 6.393, 23.354], [5.177, 9.776, 18.036], [1.218, 6.361, 19.644], [9.057, 4.582, 18.255], [10.054, 1.141, 22.254], [9.024, 1.157, 18.336], [7.459, 9.894, 23.338], [2.638, 6.489, 18.038], [0.963, 9.894, 21.773], [2.579, 2.832, 18.119], [2.348, 8.124, 19.951], [2.218, 2.892, 23.354], [7.85, 2.861, 17.984], [10.051, 4.641, 22.256], [5.05, 8.108, 20.101], [7.459, 6.394, 23.341], [2.218, 9.893, 23.354], [8.936, 9.892, 21.957], [10.355, 2.912, 18.081], [2.324, 1.088, 19.816], [6.211, 2.892, 21.751], [1.184, 2.876, 19.621], [10.312, 4.666, 20.053], [7.588, 4.654, 19.726], [7.459, 2.89, 23.34], [3.366, 8.143, 23.77], [4.798, 4.646, 22.235], [3.729, 4.566, 18.197], [6.448, 6.377, 19.636], [0.963, 2.887, 21.772], [3.682, 2.894, 21.955], [9.067, 8.194, 18.568], [3.774, 1.168, 18.305], [10.428, 6.449, 18.049], [4.796, 8.147, 22.232], [4.799, 1.146, 22.234], [5.092, 2.91, 18.046], [0.922, 8.145, 23.731], [8.605, 4.64, 23.772], [7.89, 6.532, 18.087], [10.052, 8.143, 22.256], [7.735, 8.675, 15.831], [10.299, 1.116, 20.042], [7.946, 9.863, 18.25], [0.923, 1.145, 23.731], [8.609, 1.14, 23.773], [7.565, 1.193, 19.835], [8.936, 6.393, 21.962], [3.365, 4.645, 23.769], [2.329, 4.648, 19.749], [10.12, 9.357, 14.824], [2.7, 10.456, 12.672], [8.237, 4.311, 11.26], [7.01, 6.373, 15.991], [1.323, 6.009, 15.959], [3.819, 2.9, 14.735], [4.909, 6.494, 14.298], [10.313, 8.129, 20.134], [3.259, 4.55, 16.206], [10.459, 9.783, 18.072], [6.249, 7.875, 11.253], [8.375, 2.887, 14.774], [3.006, 6.924, 12.539], [5.587, 10.156, 15.57], [1.617, 10.008, 15.787], [7.724, 0.174, 14.163], [0.495, 0.021, 11.157]]}, "structure_after_r2SCAN": {"cell_angstrom": [10.5, 10.5, 29.0], "elements": "Si Si Si O O Si O Si O O O O O Si O Si O Si O O O Si O O Si O O O O O Si Si Si O Si Si O Si O O O O Si O Si O O O O O Si Si O O O Si Si O O O Si O O Si O O O O O O O O Hf O O O Hf O O O O O O O O O O O Hf Hf O O O O Hf O Hf Hf Hf Hf Hf O O O O Hf O Hf O Hf Hf O O O O Hf O O Hf O Hf Hf Hf O O Hf Hf O Hf Hf O O O O Hf O O O O O O O O O O O Sr La Sr La O O O O Sr Sr O Sr Sr O O", "tags": "10000010011110101010001000001111110011000001101000111111111011110110100012221221221222211111122111212121121212221121112221122111221221211122122111111111111111111", "positions_angstrom": [[3.072, 5.547, 11.513], [4.351, 6.326, 8.809], [2.448, 8.462, 7.961], [2.838, 4.144, 6.12], [7.627, 9.33, 5.263], [5.653, 1.527, 7.71], [5.063, 0.831, 9.032], [7.677, 0.293, 5.957], [6.146, 0.677, 6.391], [8.452, 0.762, 15.807], [4.272, 4.58, 12.209], [4.226, 6.395, 10.435], [6.771, 5.724, 12.544], [7.079, 5.138, 6.063], [5.986, 10.291, 11.818], [1.261, 4.443, 6.37], [2.415, 4.958, 10.1], [0.442, 7.311, 6.311], [4.047, 9.602, 10.864], [1.574, 8.473, 6.577], [0.241, 3.421, 5.569], [9.214, 2.897, 5.886], [5.771, 4.061, 14.351], [8.537, 1.519, 5.226], [8.112, 7.9, 5.893], [5.745, 7.101, 8.651], [7.882, 7.853, 7.514], [10.353, 6.924, 7.762], [0.184, 3.691, 10.522], [2.635, 1.116, 10.205], [0.044, 7.573, 9.24], [9.524, 10.2, 10.47], [5.439, 5.127, 13.196], [0.132, 6.174, 10.064], [7.291, 6.694, 8.503], [4.309, 4.074, 6.799], [4.506, 8.868, 13.396], [4.386, 10.282, 12.468], [3.362, 9.729, 8.308], [4.557, 2.524, 7.111], [8.149, 4.062, 5.501], [8.451, 0.153, 7.375], [8.473, 1.536, 8.243], [9.568, 8.796, 9.646], [3.762, 0.074, 9.623], [7.405, 5.312, 7.655], [1.487, 8.308, 9.25], [3.285, 7.091, 7.875], [7.002, 2.208, 8.313], [9.685, 7.836, 5.458], [3.575, 7.533, 13.713], [7.362, 0.354, 12.441], [7.876, 6.507, 9.952], [1.812, 4.729, 12.476], [8.49, 4.986, 15.803], [8.636, 9.812, 15.02], [1.758, 0.817, 11.566], [9.096, 1.06, 9.646], [1.378, 2.191, 12.371], [4.376, 4.826, 8.234], [0.647, 3.657, 12.149], [7.681, 1.906, 12.425], [9.832, 3.883, 13.002], [0.918, 4.81, 9.566], [0.984, 4.418, 7.99], [4.702, 1.068, 13.441], [2.61, 7.814, 14.946], [9.368, 2.627, 7.483], [8.388, 9.914, 11.552], [7.318, 6.586, 5.328], [1.026, 5.926, 5.733], [5.529, 4.662, 5.873], [0.607, 9.909, 19.183], [3.046, 6.43, 21.476], [5.534, 1.184, 23.235], [3.046, 9.93, 21.478], [5.838, 2.947, 19.092], [5.576, 6.431, 21.278], [0.329, 6.426, 21.299], [4.442, 4.722, 19.545], [5.533, 4.682, 23.232], [2.734, 1.177, 23.296], [4.434, 1.164, 19.545], [7.973, 8.178, 23.298], [0.288, 4.677, 23.255], [5.534, 8.187, 23.228], [8.303, 2.924, 21.484], [6.95, 8.188, 19.431], [5.829, 9.949, 19.19], [3.185, 8.146, 18.019], [3.316, 1.15, 15.83], [1.992, 9.835, 17.54], [4.591, 6.508, 17.515], [5.575, 9.938, 21.274], [1.585, 6.428, 22.879], [4.514, 9.802, 17.609], [0.603, 6.429, 19.187], [8.498, 4.623, 17.892], [9.421, 1.175, 21.778], [8.437, 1.175, 17.942], [6.826, 9.929, 22.863], [1.998, 6.503, 17.583], [0.33, 9.929, 21.298], [1.983, 2.865, 17.656], [1.749, 8.176, 19.462], [1.585, 2.926, 22.878], [7.257, 2.895, 17.465], [9.418, 4.675, 21.781], [4.422, 8.143, 19.621], [6.826, 6.428, 22.865], [1.585, 9.928, 22.879], [8.303, 9.926, 21.482], [9.754, 2.925, 17.633], [1.702, 1.12, 19.385], [5.578, 2.927, 21.276], [0.597, 2.908, 19.164], [9.702, 4.698, 19.593], [6.976, 4.655, 19.299], [6.826, 2.925, 22.865], [2.733, 8.178, 23.295], [4.164, 4.68, 21.759], [3.136, 4.632, 17.777], [5.81, 6.403, 19.17], [0.33, 2.922, 21.296], [3.049, 2.929, 21.48], [8.438, 8.257, 18.024], [3.145, 1.199, 17.896], [9.814, 6.505, 17.62], [4.164, 8.182, 21.757], [4.166, 1.18, 21.758], [4.502, 2.953, 17.569], [0.289, 8.179, 23.256], [7.972, 4.675, 23.296], [7.282, 6.475, 17.669], [9.419, 8.178, 21.781], [8.072, 8.451, 15.796], [9.687, 1.177, 19.608], [7.177, 9.976, 17.674], [0.29, 1.179, 23.256], [7.976, 1.174, 23.297], [6.961, 1.23, 19.393], [8.303, 6.427, 21.486], [2.732, 4.679, 23.294], [1.711, 4.686, 19.297], [10.04, 9.522, 14.361], [2.623, 10.487, 12.645], [8.151, 4.199, 11.179], [6.848, 6.421, 15.496], [0.793, 6.076, 15.501], [3.497, 2.95, 14.457], [4.774, 6.432, 14.022], [9.702, 8.169, 19.648], [2.728, 4.603, 15.757], [9.735, 9.893, 17.709], [6.236, 7.866, 11.235], [8.166, 2.924, 14.664], [2.848, 6.951, 12.39], [5.564, 10.538, 15.571], [1.649, 10.033, 15.067], [7.411, -0.437, 13.887], [0.434, 0.022, 11.149]]}, "run_times": ["melt and quench of 2 cells with the learned potential PET-MAD, 64 runs (161 atoms): 2,054 to 5,359 s each on 4 vCPUs (AMD EPYC, Intel Xeon).", "r²SCAN relaxation, 128 runs (161 atoms): 134 to 1,491 s each on 16 vCPUs (AMD EPYC, Intel Xeon).", "HSE06 single point, 4 runs (161 atoms): 350 to 534 s each on 16 vCPUs (AMD EPYC)."]}